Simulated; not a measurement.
{"formula": "Bi2O3", "space_group": "Fdd2", "property": "spin–orbit splittings at the band edges", "method": {"name": "r²SCAN with spin–orbit coupling", "program": "dft", "known_error": "In our tests on 11 semiconductors with no atom heavier than tellurium, r²SCAN's split-off energies were typically 5% under the measured ones (in Carrier and Wei, arXiv:cond-mat/0403409), while its gaps are usually too narrow, and its spin splittings have had only one test against measurement (Sakano et al., arXiv:1205.3005)."}, "notes": ["The bands, and so the gap, were made self-consistent with spin–orbit coupling, with no atom moved.", "Coordinates of k are in the reciprocal axes of the conventional cell.", "The remaining notes are on the crystal's structure and ground state.", "With spin–orbit coupling a gap in r²SCAN is usually too narrow, so it needn't be nearer the real one than the gap without."], "structure": {"cell": {"a": 8.197, "b": 9.986, "c": 8.653}, "sites": [["Bi", "16b", 0.0257, 0.2089, 0], ["O", "8a", 0, 0, 0.1175], ["O", "16b", 0.0354, 0.135, 0.7618]], "relaxed_in": "r²SCAN", "starting_structure": "a calculated one from the Alexandria database"}, "values": {"r²SCAN_gap_without_the_coupling_eV": 2.31, "r²SCAN_gap_with_the_coupling_eV": 1.94, "valence_top_at": "Γ", "conduction_bottom_at": "near k = (0, 0.71, 0)", "valence_spin_splitting_meV": 0, "valence_spin_splitting_coefficient_α_eV_Å": 0.11, "conduction_spin_splitting_meV": 380, "conduction_spin_splitting_coefficient_α_eV_Å": 1.6}, "measured": ["Measured on Bi2O3 (phase not stated): band gap 2.8 eV (300 K, direct).", "Measured on Bi2O3 (phase not stated): band gap 2.8 eV (n-type).", "Measured on Bi2O3 (δ): band gap 2.75 eV (indirect)."], "ground_state": {"method": "r²SCAN", "program": "dft", "energy_above_hull_meV_per_atom": 151, "magnetic_order": "none"}, "notes_on_the_results": {"notes": ["Without the coupling, neither edge is a threefold level that lies clear of the other bands, so no split-off energy is given.", "Spins at the valence edge: the band's two branches lie within 1 meV of each other. Near Γ they part by 2αk, with a linear coefficient α of 0.11 eV Å across [0 0 1] and next to nothing along it. The spins circle round the point at right angles to k, in Rashba's pattern. Their component along any one axis makes up at most 53% of their squared length, with each direction of k weighted by its splitting squared. Rashba's pattern makes up 100% of the spins' squared length, with the same weights.", "Spins at the conduction edge: the band's two branches lie 383 meV apart. The edge lies 0.183 Å⁻¹ from the zone-boundary point k = (0, 1, 0), where time reversal makes them meet, and 157 meV lower than the band there. Near that point they part by 2αk, with a linear coefficient α of 1.63 eV Å along [0 1 0] and next to nothing across it. The spins keep mostly to one axis, along [1 0 0]. Their component along it makes up 100% of their squared length, with each direction of k weighted by its splitting squared. Rashba's pattern makes up 50% of the spins' squared length, with the same weights.", "The remaining notes are on the crystal's structure and ground state.", "The crystal lies 151 meV per atom above another structure of this formula, a measured one (COD 1526458) in space group P2_1/c.", "Without spin–orbit coupling, a wide gap in r²SCAN of an oxide of Bi is typically within about 10% of the measured edge of absorption."]}, "run_times": {"this_property": ["r²SCAN+SOC single point with band energies (10 atoms, 4×4×4 k-mesh, with a search for the band edges over many further k-points): 24 s on 16 vCPUs (Intel Xeon)."]}}